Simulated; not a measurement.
{"material": "Pm-3m VIr₃(111) on C2/m NbSb₂(10-1)", "family": "joints between two conductors", "design": {"substrate": "NbSb2", "film": "VIr3", "fit": 1}, "method": "One abrupt interface between two stoichiometric slabs in vacuum, at 0 K, with the film strained to the substrate. Indices are on the axes of each space group's standard setting. Each crystal was relaxed beforehand in r²SCAN+rVV10 in VASP. The learned potential PET-MAD ranked its faces and endings, and with D3 chose the arrangement, and but for magnetic metals and some other magnets set the film's thinning and inner displacements and each slab's far face, which DFT holds as they are. r²SCAN+rVV10 in our DFT code (PAW, 480 eV, dipole correction) relaxed up to 6 Å on each side of the interface, and the same atoms of each slab alone, for up to three pairs of endings. The values are those of the pair with the highest work of separation less the cost of its two cuts, which is the potential's less what the bare slabs gain in DFT.", "check_against_measurements": {"summary": "The works were compared with published values for 30 pairs. The 6 pairs of solid elements, whose values rest on estimated surface energies, were 0.27 J/m² off (root mean square), but the 24 of a metal on a carbide, nitride or boride, mostly measured as liquid drops and then raised by 28% (the median by which the solid metals' calculated surface energies exceed their liquids' measured surface tensions), were 1.3 J/m² too high on average, and their differences hardly beat predicting none (1.15 against 1.26 J/m²). The work functions of 41 faces, nearly all of elements, were 0.31 eV off, and 0.11 eV too low on average. Works between other compounds, and the distance, are unchecked. About a fifth of the library was added after this comparison: most of its magnets, ordered alloys and semimetals, every crystal of over 24 atoms, and those with Pr, Nd or a noble gas.", "properties": {"work of separation": {"bar": "missed, with an error in a change of 1.18 J/m², against a bar of 0.45 and 1.44 for predicting no change", "least_change_taken_as_resolved": "1.45 J/m²"}, "contact potential": {"bar": "missed, with an error in a change of 0.41 eV, against a bar of 0.30 and 0.82 for predicting no change", "least_change_taken_as_resolved": "0.45 eV"}}}, "warnings": ["Nothing tests how far the two crystals would react in time, or whether this interface could be grown. Other faces, endings or oxygen contents can give very different values."], "caution": "Some of these results are doubtful; see the notes after them.", "substrate": {"formula": "NbSb2", "space_group": "C2/m", "lattice_lengths_A": [10.262, 3.658, 8.371], "face": "(10-1)", "cells_in_the_ending": 1, "outer_planes_before_relaxing": "Sb, Sb at 0.7 Å, Nb at 1.3 Å, Nb at 1.9 Å", "on_the_relaxed_bare_face": "each element's outermost atom lies at a depth of 0.0 Å for Sb and 1.3 Å for Nb", "bare_work_function_eV": 4.86}, "film": {"formula": "VIr3", "space_group": "Pm-3m", "lattice_lengths_A": [3.8, 3.8, 3.8], "face": "(111)", "cells_in_the_ending": 1, "outer_planes_before_relaxing": "VIr₃, VIr₃ at 2.2 Å", "on_the_relaxed_bare_face": "each element's outermost atom lies at a depth of 0.0 Å for Ir and 0.1 Å for V", "note": "The lattice lengths are the unstrained crystal's, and the bare levels the strained film's.", "bare_work_function_eV": 5.42}, "fit": "4 cells of VIr₃(111) on 3 of NbSb₂(10-1), with [1-21] along [101], in 103.7 Å² and 150 atoms; the film is strained by +2.1% and +1.5% in the plane and −0.5% along its normal", "values": {"work_of_separation_J_per_m2": 2.54, "shortest_distance_across_A": 2.54, "contact_potential_eV": 0.56}, "standard_errors": {}, "definitions": {"work_of_separation_J_per_m2": "The energy to part the interface into two relaxed slabs, with the film still strained.", "shortest_distance_across_A": "The shortest distance between an atom of the substrate and one of the film.", "contact_potential_eV": "The film's work function less the substrate's, on the bare faces that join."}, "search": ["the learned potential PET-MAD, with D3's dispersion, relaxed 32 placings, and has a work of separation of 2.72 J/m² for this one", "NbSb₂ ends, before relaxing and in one cell of its face, in Sb, Sb at 0.7 Å, Nb at 1.3 Å, Nb at 1.9 Å", "VIr₃ ends, before relaxing and in one cell of its face, in VIr₃, VIr₃ at 2.2 Å"], "other_endings": [], "bonding": "shortest distance across 2.54 Å (Ir–Sb, the film's atom first); contacts within 1.17 times their covalent radii and 0.7 Å of both atoms' shortest: Ir–Sb 14.5 per nm² at 2.54–3.11 Å, V–Sb 2.9 per nm² at 2.61–2.82 Å, Ir–Nb 2.9 per nm² at 3.12–3.15 Å", "structure": {"cell_A": [[0.0, 9.449, 0.0], [-10.974, 0.0, 0.0], [0.0, 0.0, 38.4]], "symbols": "Sb Sb Nb Nb Sb Sb Sb Sb Nb Nb Sb Sb Sb Sb Nb Nb Sb Sb Sb Sb Nb Nb Sb Sb Sb Sb Nb Nb Sb Sb Sb Sb Nb Nb Sb Sb Sb Sb Nb Nb Sb Sb Sb Sb Nb Nb Sb Sb Sb Sb Nb Nb Sb Sb V Ir Ir Ir V Ir Ir Ir V Ir Ir Ir V Ir Ir Ir V Ir Ir Ir V Ir Ir Ir V Ir Ir Ir V Ir Ir Ir V Ir Ir Ir V Ir Ir Ir V Ir Ir Ir V Ir Ir Ir V Ir Ir Ir V Ir Ir Ir V Ir Ir Ir V Ir Ir Ir V Ir Ir Ir V Ir Ir Ir V Ir Ir Ir V Ir Ir Ir V Ir Ir Ir V Ir Ir Ir V Ir Ir Ir V Ir Ir Ir", "substrate_atoms": 54, "positions_from_the_learned_potential_A": [[-5.48, 2.59, 7.42], [-5.48, 6.4, 7.91], [-7.32, 4.45, 8.84], [-3.66, 1.43, 9.37], [-5.48, 8.64, 9.7], [-5.49, 3.19, 10.68], [-7.32, 5.9, 11.3], [-7.31, 0.34, 12.01], [-5.49, 7.7, 12.59], [-5.48, 4.65, 13.23], [-7.31, 2.56, 13.69], [-7.33, 6.47, 14.57], [-5.47, 8.99, 15.2], [-5.44, 3.65, 15.94], [-7.23, 1.52, 16.25], [-3.66, 7.8, 17.33], [-5.68, 5.73, 17.88], [-5.43, 0.49, 18.14], [-1.83, 2.59, 7.42], [-1.82, 6.4, 7.91], [-3.66, 4.45, 8.84], [-10.97, 1.43, 9.37], [-1.82, 8.64, 9.7], [-1.83, 3.19, 10.68], [-3.66, 5.9, 11.3], [-3.66, 0.34, 12.01], [-1.83, 7.7, 12.59], [-1.83, 4.65, 13.23], [-3.66, 2.54, 13.69], [-3.66, 6.43, 14.59], [-1.84, 8.99, 15.2], [-1.86, 3.65, 15.94], [-3.65, 1.48, 16.29], [-10.88, 7.97, 17.4], [-1.64, 5.73, 17.87], [-1.88, 0.49, 18.14], [-9.14, 2.59, 7.42], [-9.14, 6.4, 7.91], [-0.0, 4.45, 8.84], [-7.31, 1.43, 9.37], [-9.14, 8.64, 9.7], [-9.14, 3.19, 10.68], [-0.0, 5.9, 11.3], [-10.97, 0.34, 12.01], [-9.14, 7.7, 12.59], [-9.14, 4.65, 13.22], [-10.97, 2.56, 13.69], [-10.96, 6.47, 14.57], [-9.14, 9.08, 15.22], [-9.14, 3.65, 15.94], [-0.08, 1.52, 16.25], [-7.4, 7.98, 17.39], [-9.14, 5.79, 17.99], [-9.14, 1.1, 18.11], [-0.89, 2.79, 30.92], [-7.79, 0.46, 30.98], [-9.12, 2.75, 30.98], [-10.46, 0.46, 30.98], [-9.13, 1.22, 28.96], [-2.27, 3.58, 28.87], [-0.89, 1.21, 28.87], [-10.49, 3.58, 28.87], [-9.12, 4.37, 26.63], [-10.5, 2.0, 26.68], [-0.89, 4.36, 26.68], [-7.75, 2.01, 26.68], [-0.89, 2.77, 24.6], [-7.76, 0.42, 24.49], [-9.12, 2.79, 24.5], [-10.49, 0.43, 24.49], [-9.12, 1.2, 22.2], [-2.26, 3.59, 22.33], [-0.9, 1.21, 22.32], [-10.51, 3.58, 22.33], [-9.12, 4.27, 20.29], [-10.51, 2.03, 20.17], [-0.92, 4.38, 20.15], [-7.74, 2.03, 20.16], [-6.38, 2.79, 30.92], [-2.31, 0.46, 30.98], [-3.64, 2.75, 30.98], [-4.97, 0.46, 30.98], [-3.65, 1.22, 28.96], [-7.76, 3.58, 28.87], [-6.38, 1.21, 28.87], [-5.01, 3.58, 28.87], [-3.63, 4.37, 26.63], [-5.01, 2.0, 26.68], [-6.38, 4.36, 26.68], [-2.26, 2.01, 26.68], [-6.38, 2.77, 24.6], [-2.26, 0.43, 24.51], [-3.64, 2.79, 24.51], [-5.01, 0.43, 24.51], [-3.64, 1.22, 22.26], [-7.74, 3.57, 22.32], [-6.38, 1.21, 22.32], [-5.02, 3.59, 22.34], [-3.64, 4.26, 20.31], [-4.98, 2.03, 20.21], [-6.35, 4.37, 20.15], [-2.3, 2.03, 20.21], [-3.64, 7.52, 30.92], [-10.54, 5.18, 30.98], [-0.89, 7.48, 30.98], [-2.23, 5.18, 30.98], [-0.9, 5.94, 28.96], [-5.02, 8.31, 28.87], [-3.64, 5.94, 28.87], [-2.26, 8.31, 28.87], [-0.89, 9.09, 26.63], [-2.27, 6.73, 26.68], [-3.64, 9.08, 26.68], [-10.49, 6.73, 26.68], [-3.63, 7.49, 24.59], [-10.5, 5.15, 24.5], [-0.9, 7.51, 24.51], [-2.27, 5.16, 24.51], [-0.9, 5.92, 22.23], [-5.0, 8.31, 22.34], [-3.64, 5.94, 22.32], [-2.29, 8.31, 22.34], [-0.84, 8.97, 20.36], [-2.29, 6.76, 20.17], [-3.64, 9.07, 20.16], [-10.54, 6.73, 20.11], [-9.12, 7.52, 30.92], [-5.05, 5.18, 30.98], [-6.38, 7.48, 30.98], [-7.71, 5.18, 30.98], [-6.39, 5.94, 28.96], [-10.5, 8.31, 28.87], [-9.12, 5.94, 28.87], [-7.75, 8.31, 28.87], [-6.37, 9.09, 26.63], [-7.76, 6.73, 26.68], [-9.12, 9.08, 26.68], [-5.01, 6.73, 26.68], [-9.12, 7.49, 24.6], [-5.0, 5.16, 24.51], [-6.38, 7.51, 24.51], [-7.75, 5.15, 24.49], [-6.38, 5.92, 22.23], [-10.48, 8.27, 22.33], [-9.12, 5.92, 22.29], [-7.77, 8.27, 22.33], [-6.44, 8.97, 20.36], [-7.71, 6.72, 20.11], [-9.12, 8.99, 20.09], [-4.98, 6.75, 20.17]], "relaxed_positions_A": [[-5.48, 2.59, 7.42], [-5.48, 6.4, 7.91], [-7.32, 4.45, 8.84], [-3.66, 1.43, 9.37], [-5.48, 8.64, 9.7], [-5.49, 3.19, 10.68], [-7.32, 5.9, 11.3], [-7.31, 0.34, 12.01], [-5.49, 7.7, 12.59], [-5.48, 4.66, 13.23], [-7.31, 2.57, 13.73], [-7.32, 6.51, 14.57], [-5.48, 9.04, 15.19], [-5.42, 3.69, 15.97], [-7.24, 1.57, 16.32], [-3.66, 7.84, 17.37], [-5.75, 5.76, 17.98], [-5.42, 0.48, 18.19], [-1.83, 2.59, 7.42], [-1.82, 6.4, 7.91], [-3.66, 4.45, 8.84], [-10.97, 1.43, 9.37], [-1.82, 8.64, 9.7], [-1.83, 3.19, 10.68], [-3.66, 5.9, 11.3], [-3.66, 0.34, 12.01], [-1.83, 7.7, 12.59], [-1.83, 4.66, 13.23], [-3.66, 2.55, 13.73], [-3.66, 6.48, 14.59], [-1.83, 9.04, 15.2], [-1.89, 3.69, 15.97], [-3.66, 1.49, 16.33], [-10.89, 8.01, 17.29], [-1.56, 5.76, 17.97], [-1.89, 0.47, 18.19], [-9.14, 2.59, 7.42], [-9.14, 6.4, 7.91], [-0.0, 4.45, 8.84], [-7.31, 1.43, 9.37], [-9.14, 8.64, 9.7], [-9.14, 3.19, 10.68], [-0.0, 5.9, 11.3], [-10.97, 0.34, 12.01], [-9.14, 7.7, 12.59], [-9.14, 4.67, 13.24], [-10.97, 2.57, 13.73], [-10.96, 6.51, 14.57], [-9.14, 9.13, 15.21], [-9.14, 3.69, 15.99], [-0.08, 1.57, 16.32], [-7.39, 8.02, 17.29], [-9.14, 5.89, 18.01], [-9.14, 1.06, 18.17], [-0.9, 2.77, 30.97], [-7.8, 0.44, 31.04], [-9.13, 2.73, 31.04], [-10.46, 0.44, 31.04], [-9.14, 1.2, 29.01], [-2.28, 3.56, 28.93], [-0.9, 1.19, 28.93], [-10.5, 3.56, 28.93], [-9.12, 4.34, 26.68], [-10.51, 1.98, 26.74], [-0.9, 4.34, 26.74], [-7.75, 1.98, 26.74], [-0.9, 2.75, 24.65], [-7.76, 0.4, 24.56], [-9.13, 2.76, 24.56], [-10.5, 0.4, 24.56], [-9.13, 1.18, 22.27], [-2.27, 3.57, 22.39], [-0.89, 1.17, 22.38], [-10.5, 3.57, 22.36], [-9.13, 4.25, 20.31], [-10.5, 2.0, 20.23], [-0.92, 4.36, 20.22], [-7.76, 2.0, 20.23], [-6.39, 2.77, 30.97], [-2.31, 0.44, 31.04], [-3.64, 2.73, 31.04], [-4.97, 0.44, 31.04], [-3.65, 1.2, 29.01], [-7.76, 3.56, 28.93], [-6.38, 1.19, 28.93], [-5.01, 3.56, 28.93], [-3.64, 4.34, 26.68], [-5.02, 1.98, 26.74], [-6.38, 4.34, 26.74], [-2.27, 1.98, 26.74], [-6.39, 2.75, 24.65], [-2.26, 0.41, 24.57], [-3.64, 2.77, 24.56], [-5.02, 0.41, 24.57], [-3.64, 1.19, 22.28], [-7.76, 3.57, 22.36], [-6.39, 1.17, 22.38], [-5.01, 3.57, 22.39], [-3.64, 4.27, 20.36], [-4.99, 2.0, 20.26], [-6.36, 4.36, 20.22], [-2.29, 2.0, 20.26], [-3.64, 7.5, 30.97], [-10.54, 5.16, 31.04], [-0.9, 7.46, 31.04], [-2.23, 5.16, 31.04], [-0.91, 5.92, 29.01], [-5.02, 8.28, 28.93], [-3.64, 5.91, 28.93], [-2.27, 8.28, 28.93], [-0.89, 9.07, 26.68], [-2.28, 6.71, 26.74], [-3.64, 9.06, 26.74], [-10.5, 6.71, 26.74], [-3.64, 7.47, 24.66], [-10.5, 5.13, 24.55], [-0.9, 7.49, 24.57], [-2.27, 5.13, 24.57], [-0.9, 5.9, 22.27], [-5.01, 8.29, 22.4], [-3.64, 5.89, 22.4], [-2.27, 8.3, 22.4], [-0.87, 8.96, 20.4], [-2.31, 6.7, 20.28], [-3.64, 9.05, 20.25], [-10.55, 6.74, 20.16], [-9.13, 7.5, 30.97], [-5.05, 5.16, 31.04], [-6.38, 7.46, 31.04], [-7.72, 5.16, 31.04], [-6.39, 5.92, 29.01], [-10.51, 8.28, 28.93], [-9.13, 5.91, 28.93], [-7.75, 8.28, 28.93], [-6.38, 9.07, 26.68], [-7.76, 6.71, 26.74], [-9.13, 9.06, 26.74], [-5.01, 6.71, 26.74], [-9.13, 7.47, 24.65], [-5.01, 5.14, 24.57], [-6.38, 7.49, 24.57], [-7.76, 5.13, 24.55], [-6.38, 5.9, 22.27], [-10.5, 8.25, 22.38], [-9.13, 5.88, 22.33], [-7.76, 8.26, 22.38], [-6.42, 8.96, 20.4], [-7.7, 6.74, 20.16], [-9.13, 9.0, 20.21], [-4.97, 6.7, 20.28]], "largest_force_eV_per_A": 0.052}, "notes_on_the_results": {"warnings": ["NbSb₂ has few states at its Fermi level, which its faces, strain or doping can therefore move, and it's calculated without spin–orbit coupling."]}, "run_times": ["structure search with the learned potential PET-MAD and D3 (150 atoms): 262 s on 16 vCPUs (Intel Xeon).", "r²SCAN+rVV10 relaxation of a slab in our DFT code, 3 runs (54 to 150 atoms): 59 to 451 s each on 16 vCPUs (AMD EPYC, Intel Xeon).", "r²SCAN+rVV10 single point of a slab in our DFT code, 2 runs (96 to 150 atoms): 140 to 274 s each on 60 vCPUs (Intel Xeon).", "r²SCAN+rVV10 single point of a slab in our DFT code (54 atoms): 40 s on 16 vCPUs (AMD EPYC)."]}